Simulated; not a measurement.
{"formula": "Zr6PdAs2", "space_group": "P-62m", "property": "orbital make-up of the electronic states", "method": {"name": "r²SCAN, with Löwdin's projections of the states", "program": "our DFT code", "known_error": "In our tests on 61 crystals, our DFT code and VASP agreed within 0.05 eV on a centre and 1 point on a share nine times in ten, but another choice of orbitals often changes a share by 10 to 60% of itself, and typically moves a centre by 0.1 eV, or by 0.3 for an early metal's d and 0.7 for a metal's p."}, "notes": ["Our DFT code projects the states on free atoms' orbitals, made orthogonal by Löwdin's method, and our own script averages over energy, so counts and shares are approximate.", "A shell's centre is the mean energy of the middle 80% of its filled states, over all its element's atoms, and its marks are the means around their 10% and 90% points. Its count includes its share of the bonds, so a formally empty shell has one too.", "Energies are from the Fermi level, and states are counted down to −12 eV, or −17 for Zr 4d, As 4s and As 4p. A shell may have gaps between its marks, so its centre is a mean and needn't be a level. Weight in a distant band can pull a mark far out, and the centre too.", "Densities of states are of both spins, and are converged to about 5%, except beside narrow peaks and in dips. Those at the Fermi level are averaged over about 0.1 eV, so beside a steep edge they take in its tail.", "The rest of the states lies in shells that aren't named, such as most elements' outer s, or in no orbital, as between the atoms. Most metals' empty p shells aren't projected on, so their neighbours' counts and shares take in part of that weight."], "values": {"filled_shells": {"Zr 4d": {"electrons_per_atom": 3.1, "centre_eV": -1.76, "lower_mark_eV": -4.8, "upper_mark_eV": -0.3}, "Pd 4d": {"electrons_per_atom": 9.0, "centre_eV": -4.36, "lower_mark_eV": -4.9, "upper_mark_eV": -3.5}, "As 4s": {"electrons_per_atom": 1.5, "centre_eV": -11.63, "lower_mark_eV": -12.0, "upper_mark_eV": -10.0}, "As 4p": {"electrons_per_atom": 3.8, "centre_eV": -3.82, "lower_mark_eV": -5.1, "upper_mark_eV": -1.9}}, "states_at_the_fermi_level_per_eV_per_atom": 0.73, "mean_states_per_eV_per_atom_in_ranges_from_the_fermi_level": {"−1.5 to 0 eV": 0.99, "−0.3 to 0 eV": 0.91, "0 to 0.3 eV": 0.61, "0 to 1.5 eV": 0.64}, "shares_at_the_fermi_level_percent": {"Zr 4d": 83, "As 4p": 3, "Pd 4d": 3, "the rest": 11}, "states_at_the_fermi_level_per_eV_per_atom_of_its_element": {"Zr 4d": 0.91, "Pd 4d": 0.18, "As 4s": 0.01, "As 4p": 0.09}}, "structure": {"cell": {"a": 7.56, "c": 3.664}, "sites": [["Zr", "3f", 0.4146, 0, 0], ["Zr", "3g", 0.742, 0, 0.5], ["Pd", "1a", 0, 0, 0], ["As", "2d", "1/3", "2/3", 0.5]], "relaxed_in": "r²SCAN", "starting_structure": "a calculated one from the Open Quantum Materials Database"}, "ground_state": {"method": "r²SCAN", "program": "our DFT code", "energy_above_hull_meV_per_atom": 40, "magnetic_order": "none"}, "notes_on_the_results": {"notes": ["Within 1.5 eV of the Fermi level the density of states, per eV and atom and averaged over about 0.1 eV, is highest (1.37) at −0.95 eV. It stays above half of that from −1.63 to +0.08 eV, which reaches beyond those 1.5 eV. Within 1.5 eV of the Fermi level it is lowest (0.44) at +0.55 eV."]}, "run_times": {"this_property": ["Our DFT code, r²SCAN single point with density of states (9 atoms, 360 k-points, 1,800-point k-mesh for the density of states): 21 s on 16 vCPUs (AMD EPYC)."]}}